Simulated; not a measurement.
{"formula": "CdO", "space_group": "P6_3mc", "property": "Seebeck coefficient against doping and temperature", "of": {"carriers": "electrons"}, "method": {"name": "Boltzmann equation at a constant relaxation time, on HSE06's bands with spin–orbit coupling", "program": "The DFT code and BoltzTraP2 26.3.1", "known_error": "In our tests on five undoped semimetals at 300 K, it had the wrong sign in two, and missed the measured coefficients by 8 to 79 μV/K, while it gave another, Fe₂VAl, a false gap of about 1 eV. In later tests with the DFT code on ScAs and WSi₂, whose bands overlap by over 1 eV, it had the right signs, and missed their small coefficients by up to 7 μV/K. In our tests on 16 doped crystals with gaps under 1 eV in r²SCAN, it missed 66 measured coefficients by 20 μV/K in the median, and nine in ten by under 70. Our tests had bands that were fitted to HSE06's levels at fewer k-points. Our checks add no k-points between the lines that a note describes, so a value can occasionally be off by several times what they show, above all where many bands cross near an edge, as in a supercell."}, "notes": ["Each mass is that of one parabolic band with as many electrons and the same conductivity or Seebeck coefficient. Those are of the electrons alone, and count the undoped crystal's own among them.", "The values without an axis are for grains of all orientations side by side.", "While one sign of carrier conducts, the coefficient depends on how the relaxation time changes with energy, and not on its length. The second set of values has scattering in proportion to the density of states, which in doped crystals missed measurements by more, nearly always falling short, and sometimes had the wrong sign.", "The highest power factor is sought among the dopings of 10¹⁷ to 10²¹ per cm³ that give the coefficient the carriers' own sign, and leave the Fermi level within 0.5 eV of the gap.", "Doping only moves the Fermi level in the static crystal's bands, which is crude at 10²¹ per cm³. Phonon drag and polarons are left out, and whether the crystal can be so doped or so heated isn't calculated.", "The remaining notes are on the crystal's structure and ground state.", "The gap of an oxide of Zn, Cd, In or tetravalent Sn in r²SCAN is often half the real one."], "caution": "Some of these results are doubtful; see the notes after them.", "structure": {"cell": {"a": 3.608, "c": 11.568}, "sites": [["Cd", "2a", 0, 0, 0], ["Cd", "2b", "1/3", "2/3", 0.2503], ["O", "2a", 0, 0, 0.1909], ["O", "2b", "1/3", "2/3", 0.4404]], "relaxed_in": "r²SCAN", "starting_structure": "a calculated one from the Alexandria database"}, "values": {"net_doping_per_cm3": [1e+18, 1e+19, 1e+20, 1e+21], "seebeck_coefficient_microvolt_per_K": {"300 K": [-260, -99, -28, null], "600 K": [-353, -171, -56, null], "900 K": [-408, -222, -83, null]}, "seebeck_coefficient_with_scattering_by_density_of_states_microvolt_per_K": {"300 K": [-212, -62, -9, null], "600 K": [-297, -119, -21, null], "900 K": [-348, -162, -35, null]}, "seebeck_coefficient_by_axis_microvolt_per_K": {"a": {"300 K": [-260, -99, -28, null], "600 K": [-353, -170, -56, null], "900 K": [-408, -222, -82, null]}, "c": {"300 K": [-261, -99, -28, null], "600 K": [-353, -171, -56, null], "900 K": [-409, -222, -83, null]}}, "conductivity_over_relaxation_time_1e18_per_ohm_m_s": {"300 K": [0.17, 1.5, 11, null], "600 K": [0.15, 1.4, 11, null], "900 K": [0.14, 1.3, 11, null]}, "conductivity_over_relaxation_time_by_axis_1e18_per_ohm_m_s": {"a": {"300 K": [0.17, 1.5, 11, null], "600 K": [0.15, 1.4, 11, null], "900 K": [0.14, 1.4, 11, null]}, "c": {"300 K": [0.16, 1.5, 11, null], "600 K": [0.15, 1.4, 11, null], "900 K": [0.14, 1.3, 11, null]}}, "undoped_seebeck_coefficient_microvolt_per_K": {"600 K": -714, "900 K": -471}, "undoped_seebeck_coefficient_with_scattering_by_density_of_states_microvolt_per_K": {"600 K": -831, "900 K": -538}, "undoped_seebeck_coefficient_by_axis_microvolt_per_K": {"a": {"600 K": -699, "900 K": -458}, "c": {"600 K": -746, "900 K": -498}}, "undoped_conductivity_over_relaxation_time_1e18_per_ohm_m_s": {"600 K": 0.00032, "900 K": 0.016}, "undoped_conductivity_over_relaxation_time_by_axis_1e18_per_ohm_m_s": {"a": {"600 K": 0.00032, "900 K": 0.017}, "c": {"600 K": 0.00031, "900 K": 0.016}}, "undoped_carriers_of_each_sign_per_cm3": {"600 K": 1900000000000000.0, "900 K": 1.1e+17}, "fermi_level_above_the_conduction_band_bottom_eV": {"300 K": [-0.01, 0.09, 0.39, null], "600 K": [-0.08, 0.07, 0.38, null], "900 K": [-0.17, 0.03, 0.36, null]}, "conductivity_mass_in_electron_masses": {"300 K": [0.17, 0.18, 0.25, null], "600 K": [0.19, 0.2, 0.26, null], "900 K": [0.2, 0.21, 0.26, null]}, "seebeck_mass_in_electron_masses": {"300 K": [0.16, 0.17, 0.2, null], "600 K": [0.17, 0.17, 0.2, null], "900 K": [0.18, 0.18, 0.21, null]}, "highest_power_factor_over_relaxation_time_1e10_W_per_m_K2_s": {"300 K": 1.6, "600 K": 4.3, "900 K": 7.9}, "doping_at_that_power_factor_per_cm3": {"300 K": 6e+18, "600 K": 2e+19, "900 K": 4e+19}, "seebeck_coefficient_at_that_power_factor_microvolt_per_K": {"300 K": -133, "600 K": -133, "900 K": -130}, "gap_of_these_bands_eV": 1.03}, "ground_state": {"method": "r²SCAN", "program": "dft", "energy_above_hull_meV_per_atom": 87, "magnetic_order": "none"}, "notes_on_the_results": {"notes": ["HSE06's levels were calculated at every k-point. A rough fit to them, from r²SCAN's bands, served only to choose the first of those k-points.", "The bands have a gap of 1.03 eV, against a gap of 0.08 eV in r²SCAN with spin–orbit coupling.", "Within 0.3 eV of their bottom, the conduction bands have minima at Γ (one valley).", "The sums count the calculated bands' states within 1.2 eV of the band edges, with BoltzTraP2's limit on the Fermi function's argument (fd._FD_XMAX) set to 60. For the second set, our script finds the mean squared velocity at each energy in bins of 0.005 meV, on up to eight randomly shifted k-meshes.", "BoltzTraP2 interpolated the bands from 147 k-points that symmetry leaves distinct, and misses further points near the edges by about 3 meV. The crystal's lattice planes lie up to 11.6 Å apart, so each k-point near a band edge was put on a line of 16 across the zone, at right angles to those planes. As a check, the sums were repeated with lines of half as many, and with a Fourier series that is smoother from one line to the next, each time with other random shifts. That changes the given tables of Seebeck coefficients and conductivities by 3% or less, with a coefficient's size taken as at least 86 μV/K and at most 500.", "The undoped values hang on the gap, and the coefficient above all on the assumption that electrons and holes have the same relaxation time. At 600 K they hold only for a perfect crystal, since a real one's defects can outnumber so few carriers. At 300 K so few carriers cross the gap that they aren't given.", "A null Seebeck coefficient at one doping is where the Fermi level would lie over 0.5 eV beyond the gap, which wasn't calculated.", "The remaining notes are on the crystal's structure and ground state.", "The crystal lies 87 meV per atom above another structure of this formula, a measured one (COD 9006671) in space group Fm-3m."]}, "run_times": {"this_property": ["r²SCAN+SOC single point with band energies, 2 runs (8 atoms, 192 k-points): 8 s (bands at 33 k-points) and 19 s (bands at 42 k-points) on 16 vCPUs.", "r²SCAN+SOC single point with band energies, 5 runs (8 atoms, 192 k-points): from 30 s (bands at 1 k-point) to 51 s (bands at 3 k-points) on 4 vCPUs (Intel Xeon), summing to 3.0 min.", "Gaussian-process model of a hybrid's correction to the bands, 4 runs: 1 to 2 s each on 4 vCPUs (AMD EPYC), summing to 7 s.", "HSE06+SOC single point with band energies, 3 runs (8 atoms, 50 k-points, light settings): from 2.1 min (bands at 12 k-points) to 2.4 min (bands at 18 k-points) on 16 vCPUs (Intel Xeon), summing to 6.8 min.", "HSE06+SOC single point with band energies, 3 runs (8 atoms, 50 k-points, light settings): from 79 s (bands at 7 k-points) to 13 min (bands at 75 k-points) on 16 vCPUs (Intel Xeon), summing to 20 min.", "BoltzTraP2, band interpolation and Boltzmann transport, 3 runs (8 atoms, 24 bands): from 43 s (95 irreducible k-points) to 47 s (147 irreducible k-points) on 4 vCPUs (Intel Xeon), summing to 2.3 min.", "BoltzTraP2, band interpolation and search for valleys (8 atoms, 24 bands, 62 irreducible k-points): 6 s on 4 vCPUs (Intel Xeon).", "Together these used 7.7 vCPU-hours."]}}